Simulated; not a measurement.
{"formula": "ZrPN3", "space_group": "C2/c", "property": "refractive index and optical absorption", "method": {"name": "r²SCAN by independent particles, moved to HSE06's gap, without excitons, local fields, phonons or spin–orbit coupling", "program": "dft", "known_error": "In our tests on 54 crystals with direct gaps over 1.2 eV, it missed the refractive index measured below the gap by 3% on average, while Abbe numbers were about a quarter too high, and absorption near the edge was often only half the measured."}, "notes": ["The onsets share the error of HSE06's gap. In our tests on 150 semiconductors to which it gave 1 to 4 eV, HSE06 missed the measured gap by 0.3 eV on average, and was up to about 1 eV too narrow in ionic ones.", "Coordinates of k are in the reciprocal axes of the conventional cell.", "The remaining notes are on the crystal's structure and ground state.", "The gap in r²SCAN is typically 20 to 30% too narrow, by our tests."], "values": {"refractive_index_at_long_wavelengths": 2.46, "electronic_permittivity": 6.06, "refractive_index_at_589_nm": 2.56, "refractive_index_at_589_nm_by_polarisation": {"at 26° from a": 2.48, "along b": 2.51, "at 41° from c": 2.68}, "birefringence_at_long_wavelengths": 0.172, "birefringence_at_589_nm": 0.199, "abbe_number": 20, "onset_of_direct_absorption_at_1_per_μm_eV": 3.67, "onset_above_band_gap_eV": 0.5, "onset_of_direct_absorption_at_10_per_μm_eV": 3.96, "direct_absorption_at_589_nm_per_μm": 0, "efficiency_of_an_ideal_solar_cell_0.5_μm_thick_by_direct_absorption_percent": 0.6}, "structure": {"cell": {"a": 9.821, "b": 8.862, "c": 5.261, "beta": 105.36}, "sites": [["Zr", "4e", 0, 0.1034, 0.25], ["Zr", "4e", 0, 0.6739, 0.25], ["P", "8f", 0.2097, 0.4079, 0.2533], ["N", "8f", 0.1211, 0.1043, 0.6561], ["N", "8f", 0.1285, 0.2578, 0.1343], ["N", "8f", 0.1435, 0.4698, 0.5002]], "relaxed_in": "r²SCAN", "starting_structure": "a calculated one from the Alexandria database"}, "ground_state": {"method": "r²SCAN", "program": "dft", "energy_above_hull_meV_per_atom": 0, "magnetic_order": "none"}, "notes_on_the_results": {"notes": ["Every transition is moved up by 0.83 eV, which makes the least direct gap 3.62 eV, as in HSE06. The band gap in HSE06 is 3.17 eV, and without phonons nothing is absorbed between the two.", "The transition across r²SCAN's least direct gap, at a point near k = (0.11, 0, −0.42), is weak: its Kane energy 2|p|²/m is 0.24 eV, as a mean over polarisations. The first transition at that point whose mean Kane energy is 1 eV or more lies 0.27 eV higher.", "Some polarisation reaches 1 per μm at 3.64 eV, and at 3.79 eV all of them do, a spread of 0.15 eV. The first polarisation lies along b and the last at 22° from c, 90° apart.", "Up to 11 eV, the mean ε₂, smoothed, has peaks of 6.7 at 6.9 eV and 7.3 at 8.6 eV.", "Sunlight (AM1.5G) offers 1.1 mA/cm² above the band gap of 3.17 eV, of which a film 500 nm thick on a mirror, with no reflection at its front, absorbs 0.2 by direct transitions. With only the radiative loss of a perfect absorber with that gap, a film's efficiency would be 0.6%. With so indirect a gap a real film also absorbs with a phonon's help, as silicon does, and could be far more efficient."]}, "run_times": {"this_property": ["HSE06 single point with band energies (20 atoms, 54 k-points, bands at 8 k-points): 28 s on 16 vCPUs (AMD EPYC).", "r²SCAN single point with independent-particle optics, 2 runs (20 atoms, 90 k-points): 22 s (1 k-point for the optics, 50 empty bands) and 7.5 min (72 empty bands) on 4 vCPUs (AMD EPYC).", "Together these used 39 vCPU-minutes."]}}